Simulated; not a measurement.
{"formula": "Nb2Se3S", "space_group": "P3m1", "property": "magnetic ground state among collinear orders", "method": {"name": "r²SCAN+rVV10", "program": "dft", "known_error": "On metals with no moment on V to Ni or in an f shell in our tests, it told rightly whether a magnet has a net moment or is an antiferromagnet in 4 of 7, gave moments to 7 of 18 that have no magnetic order, and made weak magnets' moments several times too large. Its competing phases and elements may have used any of our builds. Put on one zero, their energies agreed within 0.13 meV per atom in nine of ten, but about one magnetic run in fifty ended in another state."}, "notes": ["The moments are spins alone, and a site's is that within a sphere whose radius is about 0.4 of its atom's shortest bond.", "A label such as Nb1 counts that element's sites, in the structure's order.", "r²SCAN+rVV10 can give a metal moments that are too large, or that the real one lacks, and can choose the wrong order."], "caution": "Some of these results are doubtful; see the notes after them.", "values": {"magnetic_order": "ferromagnetic", "kind_of_order_is_decided_in_this_method": false, "net_moment_μB_per_formula_unit": 1.67, "magnetisation_T": 0.15, "site_moments_μB": {"Nb1": 0.53, "Nb2": 0.43}, "spin_polarisation_at_fermi_level_percent": -62, "list_of_orders": [{"order": "parallel spins", "energy_meV_per_magnetic_atom": 0}, {"order": "spins opposed in none of the Nb1–Nb1 pairs at 3.44 Å, none of the Nb1–Nb2 pairs at 6.14 Å and all at 6.51 Å", "energy_meV_per_magnetic_atom": 1.0}, {"order": "spins opposed in 1/3 of the Nb1–Nb1 pairs at 3.44 Å, none of the Nb1–Nb2 pairs at 6.14 Å and none at 6.51 Å (0.2 to 0.5 μB on only 3/4 of the Nb)", "energy_meV_per_magnetic_atom": 1.8}]}, "structure": {"cell": {"a": 3.442, "c": 12.649}, "sites": [["Nb", "1a", 0, 0, 0], ["Nb", "1a", 0, 0, 0.4854], ["Se", "1b", "1/3", "2/3", 0.1325], ["Se", "1b", "1/3", "2/3", 0.8673], ["Se", "1c", "2/3", "1/3", 0.6202], ["S", "1c", "2/3", "1/3", 0.3674]], "relaxed_in": "r²SCAN+rVV10", "starting_structure": "a calculated one from the Open Quantum Materials Database"}, "ground_state": {"method": "r²SCAN+rVV10", "program": "dft", "energy_above_hull_meV_per_atom": 8}, "notes_on_the_results": {"notes": ["By their coarse meshes of k-points, the list's energies can be several meV off.", "The polarisation is averaged over about 0.1 eV, and is negative since it favours the minority spin.", "The magnetic order is undecided, since the lowest states are too close to rank with confidence. One of them has opposed spins and no net moment, and the values are for another.", "This is the lowest state found from 12 collinear starts. The list's distances and energies, per Nb, are from rougher runs with fewer k-points, on the structure relaxed from parallel spins. With the two compared states relaxed and with the full k-points, the best other state (spins opposed in 1/3 of the Nb1–Nb1 pairs at 3.44 Å, none of Nb1–Nb2 at 6.14 Å and none at 6.51 Å) lies 0.2 meV per Nb higher. The list leaves out further states, from +1.9 up.", "It isn't a half-metal: the minority spin has a gap of 0.14 eV, but the Fermi level lies 0.14 eV above it."]}}